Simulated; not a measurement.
{"formula": "TeO2", "space_group": "P2_12_12_1", "property": "large polarons", "method": {"name": "r²SCAN, by Fröhlich's model and Feynman's solution of it, from the band masses, the Born charges and the vibrations at Γ", "program": "dft", "known_error": "In our tests on six simple semiconductors and halides, the electrons' coupling lay within 20% of the value that follows from measurements in five (listed by Devreese, arXiv:cond-mat/0004497) and was half of it in CuCl (whose measured phonon we took from memory), and holes, edges of d or f bands and compounds of Pb, Bi or Po weren't tested."}, "notes": ["Spin–orbit coupling is left out. Where the edge is made of the p, d or f levels of Te, it can change a mass severalfold, and the other values change with the mass.", "Masses are in electron masses, at the polar phonons' energy from each band edge, and α is the Fröhlich coupling. The model leaves out short-range forces, which can trap a carrier whatever its α.", "Here k is in the reciprocal vectors of the cell that is given.", "The remaining notes are on the crystal's structure and ground state.", "The gap in r²SCAN is typically 20 to 30% too narrow, by our tests.", "With spin–orbit coupling a gap in r²SCAN is usually too narrow, so it needn't be nearer the real one than the gap without."], "caution": "Some of these results are doubtful; see the notes after them.", "structure": {"cell": {"a": 4.433, "b": 4.884, "c": 8.785}, "sites": [["Te", "4a", 0.1186, 0.0322, 0.3975], ["O", "4a", 0.1709, 0.2465, 0.2246], ["O", "4a", 0.2253, 0.3572, 0.5397]], "relaxed_in": "r²SCAN", "starting_structure": "a measured one from the Crystallography Open Database"}, "values": {"electron_frohlich_coupling": 2.1, "electron_polaron_binding_meV": 121, "electron_polaron_mass_m_e": 1.1, "hole_frohlich_coupling": 4.82, "hole_polaron_binding_meV": 292, "hole_polaron_mass_m_e": 15, "mean_longitudinal_polar_phonon_meV": 56}, "ground_state": {"method": "r²SCAN", "program": "dft", "energy_above_hull_meV_per_atom": 0, "magnetic_order": "none"}, "notes_on_the_results": {"notes": ["ε∞ is 4.56 and ε₀ is 15.2, and 1/ε∞ − 1/ε₀, as a mean over directions, is 0.151. The longitudinal polar modes that screen most lie between 17 and 99 meV. One mean stands for them only roughly.", "Electrons, at a point near k = (0.37, 0.31, 0): the conductivity mass is 0.70, and α uses ⟨√m⟩² = 0.71. Summed over the polar modes, α is 2.10, and with a mean phonon of 56 meV the length √(ħ/2mω) is 9.8 Å. The polaron is bound by 121 meV, and its mass is 1.1.", "Holes, at a point near k = (0.12, 0, 0): the conductivity mass is 3.6, and α uses ⟨√m⟩² = 3.9. Summed over the polar modes, α is 4.82, and with a mean phonon of 57 meV the length √(ħ/2mω) is 4.2 Å. The polaron is bound by 292 meV, and its mass is 15. By direction and band, the masses run from about 2.6 to 8.2 or more, so one mass stands for them only roughly. So heavy a carrier, with so short a length, may really be a small polaron, which this model doesn't describe."]}, "run_times": {"this_property": ["r²SCAN DFPT Γ-point phonons, permittivity and Born charges with their ground state (12 atoms, 48 k-points, 192-point k-mesh for the field's response in a reduced basis): 3.4 min on 16 vCPUs (Intel Xeon).", "r²SCAN single point with band energies, 2 runs (12 atoms, 48 k-points): 14 s (bands at 98 k-points) and 23 s (bands at 197 k-points) on 16 vCPUs (Intel Xeon).", "r²SCAN single point with band energies (12 atoms, 48 k-points, bands at 1 k-point): 8 s on 4 vCPUs (AMD EPYC).", "Together these used 65 vCPU-minutes."]}}